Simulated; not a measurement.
{"formula": "Be3Al2Si6O18", "space_group": "P6/mcc", "property": "relaxed structure and ground state", "method": {"name": "r²SCAN0", "program": "dft", "in_general": "The crystal is relaxed with density functional theory in a plane-wave PAW code, using r²SCAN0, a hybrid of r²SCAN with a quarter of exact exchange, with spin. DFT starts from a learned potential's guess (PET-MAD or PET-OMat) where that lies near the starting structure, and from the starting structure too where the guess goes far. A few collinear magnetic orders are tried wherever a moment survives, and the relaxation keeps the starting symmetry unless such an order lowers it. All this is at 0 K, for perfectly ordered crystals, without zero-point energy, spin–orbit coupling, a Hubbard U or long-range dispersion forces. Here r²SCAN relaxes each crystal first and searches its magnetic orders. r²SCAN0 then relaxes it again on a coarser k-mesh, and its energy is corrected to the usual mesh by the change that r²SCAN shows between the two. In HSE06, where we tested it, that leaves an error of about 2 meV per atom in an insulator, and up to 20 in a metal. Where both functionals give a crystal no moments and a gap of over 0.15 eV, and r²SCAN shows that the coarser mesh displaces its structure, that is corrected in the same way."}, "structure": {"cell": {"a": 9.163, "c": 9.165}, "sites": [["Be", "6f", 0.5, 0, 0.25], ["Al", "4c", "1/3", "2/3", 0.25], ["Si", "12l", 0.1159, 0.3882, 0], ["O", "12l", 0.0738, 0.763, 0], ["O", "24m", 0.1454, 0.4993, 0.1452]], "relaxed_in": "r²SCAN0", "starting_structure": "a measured one from the Crystallography Open Database", "before_relaxation": {"space_group": "P6/mcc", "cell": {"a": 9.208, "c": 9.188}, "sites": [["Be", "6f", 0.5, 0, 0.25], ["Al", "4c", "1/3", "2/3", 0.25], ["Si", "12l", 0.1159, 0.3876, 0], ["O", "12l", 0.0734, 0.7631, 0], ["O", "24m", 0.1456, 0.4985, 0.1453]]}}, "values": {"volume_Å3_per_atom": 11.49, "density_g_per_cm3": 2.68, "formation_energy_eV_per_atom": -3.15, "band_gap_eV": 8.44, "least_direct_gap_eV": 8.53, "magnetic_order": "none"}, "measured": ["Measured at an unlisted temperature: a = 9.208 Å and c = 9.188 Å (Hazen et al., American Mineralogist 71, 977, 1986; COD 9001018). The relaxed volume is 1.2% smaller. In the measured cell, the relaxed fractional coordinates put every atom within 0.01 Å of its measured place."], "notes_on_the_results": {"notes": ["Relaxed Be₃Al₂Si₆O₁₈: space group P6/mcc, 58 atoms in the primitive cell, 11.49 Å³ per atom, 2.68 g/cm³", "Neighbours: Be has 4 O at 1.65 Å [BeO₄, with angles of 91, 109 and 132°]. Al has 6 O at 1.90 Å [AlO₆ octahedron, angles 76 to 97°]. Si has 4 O (2 at 1.59 and 2 at 1.61 Å) [SiO₄ tetrahedron]. O1 has 2 Si at 1.59 Å (168° apart). O2 has 1 Si at 1.61 Å, 1 Be at 1.65 Å and 1 Al at 1.90 Å. The shortest Be–Al distance is 2.65 Å, Be–Si 2.92 Å, Si–Si 3.16 Å and Al–Si 3.26 Å.", "Formation energy: −3.150 eV per atom, from hcp Be (space group P6_3/mmc), fcc Al (space group Fm-3m), Si (space group Fd-3m) and O₂ molecules.", "Magnetism: no moments.", "r²SCAN had relaxed the crystal to 11.68 Å³ per atom.", "Band gap (r²SCAN0): 8.44 eV, indirect, from K to Γ. The least direct gap is 8.53 eV, at Γ. On this structure r²SCAN's gap is 6.21 eV, and its least direct gap is 6.30 eV."]}, "run_times": {"this_calculation": ["The learned potential PET-MAD, first guess at the structure, which DFT may not use (58 atoms): 14 s on 4 vCPUs (Intel Xeon).", "r²SCAN single point, 3 runs (58 atoms): from 8 s (4×4×4 k-mesh) to 22 s (3×3×3 k-mesh, spin-polarised) on 16 vCPUs, summing to 46 s.", "r²SCAN single point (58 atoms, 2×2×2 k-mesh): 17 s on 4 vCPUs (Intel Xeon).", "r²SCAN relaxation (58 atoms, 3×3×3 k-mesh, 4 steps): 19 s on 16 vCPUs (AMD EPYC).", "r²SCAN0 relaxation (58 atoms, 2×2×2 k-mesh, 4 steps): 4.0 min on 16 vCPUs (AMD EPYC).", "r²SCAN single point with band energies, 3 runs (58 atoms, 3×3×3 k-mesh): from 11 s (bands at 14 k-points) to 22 s (bands at 40 k-points) on 16 vCPUs, summing to 53 s.", "r²SCAN0 single point with band energies (58 atoms, 2×2×2 k-mesh, bands at 1 k-point): 2.3 min on 16 vCPUs (Intel Xeon).", "Together these used 2.2 vCPU-hours."]}}